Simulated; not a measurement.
{"series": "H2* → 2 H* on CoAl(110)", "what_changes": "the layer that covers the face", "about": "These values are gathered from the members' own records, and the series may have further members that aren't given here. A pair of members is compared in the methods that have both. The methods disagree on it if two put it in opposite orders, each by more than any stated margin, and it's otherwise too close to tell if one is within that margin. Signs are counted likewise. A percentage is null where the mean size is within the margin. Agreement between methods doesn't show that they're right.", "quantities": [{"quantity": "the top above the free molecule, in eV", "methods_and_checks": ["Plane-wave PAW DFT. rev-vdW-DF2 made the structures and vibrations, from starts that learned potentials proposed, and r²SCAN+rVV10, optB88-vdW and RPBE are single points on those structures. optB88-vdW is close kin to rev-vdW-DF2, so their agreement shows little. RPBE has no dispersion, so it binds large fragments too weakly, to the slab and to each other. A star marks what is adsorbed. Energies are electronic, with no zero-point energy unless they say so. PET-MAD ran with D3 dispersion. A covered cell keeps its whole layer, and no barrier to getting through that is counted. Against 15 barriers of small molecules on Ru, Rh, Ir and NiAl, derived from measurements (three are those of functionals that match molecular beams, one of them RPBE), the mean absolute error was 0.41 eV (46% of the mean size) in rev-vdW-DF2, 0.50 (55%) in r²SCAN+rVV10, 0.35 (39%) in optB88-vdW and 0.16 (18%) in RPBE. On average rev-vdW-DF2 put the 7 from the gas 0.56 eV (77%) too low, the 5 splittings on the surface 0.29 eV (31%) too low and the 3 recombinations 0.28 eV (22%) too high. In rev-vdW-DF2, 29 differences between them of over 0.2 eV (0.87 on average) were 58% off, and 86% had the right sign. So rev-vdW-DF2 missed our pass mark (0.2 eV and 25%, with differences under 50% off and 85% right in sign). RPBE met it. Trends between faces are barely tested. No measured case had a halogen, a precursor or a large ligand, or was on Mo or a silicide. That check is of clean faces. Among spectators only two values were checked, water's binding among O on Ru and CO's barrier to burning among O on Rh (with 0.44 of a layer, against the measured 0.5), and the mean absolute error was 0.18 eV (20% of the mean size) in rev-vdW-DF2, 0.33 (37%) in r²SCAN+rVV10, 0.18 (21%) in optB88-vdW and 0.27 (30%) in RPBE. These are too few for a pass."], "members": [{"member": "none", "note": "The saddle's mode hardly changes the reacting H–H distance, so it's mainly another motion, such as a turn, a slide or an approach to the slab.", "rev-vdW-DF2": 0.03, "r²SCAN+rVV10": -0.03, "optB88-vdW": 0.03, "RPBE": 0.15}, {"member": "I*, 3 in the cell, or 3.3 a nm²", "note": "On the lowest proposed path DFT found no saddle, and its start relaxed straight to the products. Its own record lists doubts.", "r²SCAN+rVV10": -1.11, "optB88-vdW": -0.73, "RPBE": -0.58}, {"member": "N(CH3)2*, 3 in the cell, or 3.3 a nm²", "note": "The saddle's mode hardly changes the reacting H–H distance, so it's mainly another motion, such as a turn, a slide or an approach to the slab.", "rev-vdW-DF2": 0.03, "r²SCAN+rVV10": -0.03, "optB88-vdW": 0.04, "RPBE": 0.23}, {"member": "H*, 6 in the cell, or 6.6 a nm²", "note": "On the lowest proposed path DFT found no saddle, and its start relaxed straight to the products. Its own record lists doubts.", "r²SCAN+rVV10": -0.92, "optB88-vdW": -0.58, "RPBE": -0.46}, {"member": "CH3*, 7 in the cell, or 7.7 a nm²", "note": "Its own record lists doubts.", "rev-vdW-DF2": 1.13, "r²SCAN+rVV10": 1.08, "optB88-vdW": 1.2, "RPBE": 1.48}, {"member": "Cl*, 7 in the cell, or 7.7 a nm²", "note": "Its own record lists doubts.", "r²SCAN+rVV10": 1.06, "optB88-vdW": 1.21, "RPBE": 1.44}, {"member": "Al*, 13 in the cell, or 14.3 a nm²", "note": "Its own record lists doubts.", "rev-vdW-DF2": 0.61, "r²SCAN+rVV10": 0.59, "optB88-vdW": 0.63, "RPBE": 0.7}]}]}